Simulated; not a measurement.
{"formula": "Rb2Y2Te3Se", "space_group": "P3m1", "property": "refractive index and optical absorption", "method": {"name": "r²SCAN with spin–orbit coupling, by independent particles, with the shift that would give HSE06's gap without the coupling, and without excitons, local fields or phonons", "program": "dft", "known_error": "In our tests it missed 15 measured gaps of compounds of Tl, Pb or Bi by 0.4 eV on average, mostly too low, and eight refractive indices were 4% too high."}, "notes": ["Each transition is smeared by 0.1 eV, which limits how well an onset is placed.", "The onsets share the error of HSE06's gap. In our tests on 150 semiconductors to which it gave 1 to 4 eV, HSE06 missed the measured gap by 0.3 eV on average, and was up to about 1 eV too narrow in ionic ones.", "The remaining notes are on the crystal's structure and ground state.", "The gap in r²SCAN+rVV10 is typically 20 to 30% too narrow, by our tests.", "With spin–orbit coupling a gap in r²SCAN+rVV10 is usually too narrow, so it needn't be nearer the real one than the gap without."], "values": {"refractive_index_at_long_wavelengths": 2.42, "electronic_permittivity": 5.86, "refractive_index_at_589_nm": 2.7, "refractive_index_at_589_nm_by_polarisation": {"across c": 2.78, "along c": 2.54}, "birefringence_at_long_wavelengths": 0.126, "birefringence_at_589_nm": 0.24, "abbe_number": null, "onset_of_direct_absorption_at_1_per_μm_eV": 2.63, "onset_above_band_gap_eV": 1.0, "onset_of_direct_absorption_at_10_per_μm_eV": 2.78, "direct_absorption_at_589_nm_per_μm": 0, "efficiency_of_an_ideal_solar_cell_0.5_μm_thick_by_direct_absorption_percent": 5.8}, "structure": {"cell": {"a": 4.403, "c": 16.685}, "sites": [["Rb", "1a", 0, 0, 0], ["Rb", "1b", "1/3", "2/3", 0.4863], ["Y", "1c", "2/3", "1/3", 0.2286], ["Y", "1c", "2/3", "1/3", 0.7432], ["Te", "1a", 0, 0, 0.334], ["Te", "1a", 0, 0, 0.6388], ["Te", "1b", "1/3", "2/3", 0.8476], ["Se", "1b", "1/3", "2/3", 0.141]], "relaxed_in": "r²SCAN+rVV10", "starting_structure": "a calculated one from the Open Quantum Materials Database"}, "ground_state": {"method": "r²SCAN+rVV10", "program": "dft", "energy_above_hull_meV_per_atom": 14, "magnetic_order": "none"}, "notes_on_the_results": {"notes": ["Every transition is moved up by 0.38 eV, which without the coupling would make the least direct gap 2.82 eV, as in HSE06. The coupling narrows r²SCAN's least direct gap by 0.29 eV, to 2.15 eV, which the shift makes 2.53 eV. It narrows r²SCAN's band gap by 0.28 eV, and the same change turns the 1.92 eV in HSE06 into 1.63 eV.", "The polarisations' onsets lie close together: their spread, from where one reaches 1 per μm to where all do, is 0.07 eV.", "Up to 10 eV, the mean ε₂, smoothed by 0.1 eV, has peaks of 6.9 at 3.3 eV and 7.7 at 6.1 eV.", "The mean index rises by 0.3894 from 656 to 486 nm, for an Abbe number of 4.4, which doesn't count, since the crystal absorbs at or near those wavelengths.", "Sunlight (AM1.5G) offers 24.5 mA/cm² above the band gap of 1.63 eV, of which a film 500 nm thick on a mirror, with no reflection at its front, absorbs 4.9 by direct transitions. With only the radiative loss of a perfect absorber with that gap, a film's efficiency would be 5.8%. With so indirect a gap a real film also absorbs with a phonon's help, as silicon does, and could be far more efficient.", "Without the coupling, by the same functional and shift, absorption would reach 1 per μm at 2.82 eV, which is 0.90 eV above its band gap of 1.92 eV; the spread between polarisations would be 0.12 eV; the index at 589 nm would be 2.67; a film's efficiency would be 4.2%."]}, "run_times": {"this_property": ["r²SCAN single point, 2 runs (8 atoms): 12 s (36 k-points) and 26 s (225 k-points) on 4 vCPUs (Intel Xeon).", "r²SCAN single point with band energies, 3 runs (8 atoms, 36 k-points): from 14 s (bands at 12 k-points) to 33 s (bands at 50 k-points) on 4 vCPUs (Intel Xeon), summing to 72 s.", "HSE06 single point with band energies (8 atoms, 36 k-points, bands at 3 k-points): 33 s on 16 vCPUs (Intel Xeon).", "r²SCAN+SOC single point with band energies (8 atoms, 36 k-points, with a search for the band edges over many further k-points): 12 s on 16 vCPUs (Intel Xeon).", "r²SCAN+SOC single point with independent-particle optics (8 atoms, 72 k-points, 4,608-point k-mesh for the optics, 222 bands): 13 min on 16 vCPUs (Intel Xeon).", "r²SCAN single point with independent-particle optics (8 atoms, 72 k-points, 4,608-point k-mesh for the optics, 111 bands): 1.9 min on 16 vCPUs (Intel Xeon).", "r²SCAN single point with independent-particle optics (8 atoms, 98 k-points, 111 bands, k·p interpolation between the k-points): 65 s on 4 vCPUs (Intel Xeon).", "Together these used 4.3 vCPU-hours."]}}